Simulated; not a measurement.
{"what": "Decomposition of Rh(EtCp)(cod) in the gas", "formula": "RhC15H21", "abbreviations": {"EtCp": "ethylcyclopentadienyl, C7H9", "cod": "1,5-cyclooctadiene, C8H12"}, "about": "The first step by which one uncharged molecule falls into two, in the gas, which competes with atomic layer deposition. Routes of several steps, chains of radicals, reactions between molecules and those on surfaces weren't searched, and any of them can be far faster. The molecule is a precursor, a co-reactant or a possible by-product of a cycle that deposits a conductor, and may never have been made. Formulas show which atoms are joined, and no multiple bonds.", "method": {"program": "The DFT code, in Gaussian basis sets, with all electrons and scalar relativity (X2C), but for the values that are marked as in plane waves.", "search": "The learned potential OrbMol-v2 searched each species' shapes, conformers and spins. It also ranked the breaking of every bond outside a ring, and the usual eliminations, in which an atom or group moves through a ring of up to six to another that then leaves. It sought the saddles of up to six with low products. DFT followed the loss of each ligand from a metal, and what the potential found likeliest of the rest. Retro-ene steps, those that break two bonds of a ring, and most within one alkyl group weren't searched.", "structures": "The lowest few forms of each low spin, and the saddles, were relaxed in PBE0-D3(BJ), which also gave the harmonic vibrations. That used x2c-TZVPPall on C and H, and the energies' basis on other atoms.", "energies": "Single points on those structures, each with a search for lower electronic states, in x2c-TZVPPall (quadruple zeta from K on) with added diffuse functions, and with no counterpoise correction. Open shells are unrestricted, and so is a singlet where that lowers it. Each species has the spin that is lowest in ωB97M-V, which is the main method, and a saddle has the molecule's. ωB97M(2) is a double hybrid, which can fail badly for a partly filled d shell.", "CCSD(T)": "On restricted Hartree–Fock orbitals, in x2c-TZVPPall, plus MP2's change on going to x2c-QZVPPall with added diffuse functions. Hf to Hg instead have cc-pwCVTZ-PP and cc-pwCVQZ-PP, with core potentials. The valence is correlated, with any shells just under it. It isn't extrapolated to a complete basis.", "plane_waves": "Four functionals that are used on metals' surfaces are shown for comparison, and enter no rate. They are PAW single points on the same structures and spins, with 10 Å or more between periodic images, and cutoffs centred on 510 or 570 eV. RPBE has no dispersion, and optB88-vdW is close kin to rev-vdW-DF2, so their agreement shows little.", "thermal_terms": "An ideal gas of rigid rotors with unscaled harmonic vibrations, in one conformer. The entropy of modes under about 100 cm⁻¹ is damped by Grimme's formula. All the methods share these terms, and the spin–orbit shift.", "charges_and_bond_orders": "Intrinsic charges come from the DFT code's own form of intrinsic atomic orbitals, and bond orders are Wiberg–Mayer indices in similar orbitals.", "rates": "A channel with a saddle has transition-state theory's rate, with no tunnelling. One without is a rough ceiling, as no path was calculated: the equilibrium constant, times the rate at which its products would rejoin at every collision of hard spheres 5 Å across. That ceiling and kT/h cap every channel. A barrier to rejoining, a change of spin or the need to line up can make the real rate lower by powers of ten. Each is then slowed to 100 Pa of N2 by Lindemann and Hinshelwood's formula, with strong collisions and harmonic states. They're forward rates alone, and an error of 10 kJ/mol changes one 8-fold at 300 °C. The shared entropies' error can be tenfold too, and isn't in the spread."}, "check_against_measurements": "On 25 measured binding enthalpies of neutral ligands (mostly CO on transition metals, and amines and ethers on group 13), ωB97M-V is off by a mean of 13 kJ/mol (12%), and misses the marks that were set beforehand. On 36 measured main-group bond enthalpies (nearly all to H, halogens or alkyls, and none of them to Ga or In), ωB97M-V is off by a mean of 10 kJ/mol (3.1%), and passes the marks that were set beforehand. A check on 9 measured activation energies (of β-hydride elimination from alkyls of B, Al and Ga, and of the decay of SiH4, Si2H6 and GeH4) missed its marks, as only 5 gave a saddle in PBE0. With ωB97M-V added for such saddles, 9 of the same cases give one, and ωB97M-V is off by a mean of 10 kJ/mol (6.3%), and most on Si2H6, whose saddle lies under its products. Its changes between like molecules are 83% off, and too few are clear for a verdict. On 30 measured transition metals' bond enthalpies (nearly all to F, Cl or methyl, and none of them to Zr or Hf), ωB97M-V is off by a mean of 18 kJ/mol (4.8%), and passes the marks that were set beforehand. Those had too few cases like this molecule's fastest channel to check it. Against 5 measured rates of silanes' and aluminium alkyls' eliminations at high pressure, the rates were off by a mean factor of 18.1 in ωB97M-V, 19.8 in PBE0-D3(BJ) and 86.0 in r²SCAN-D4. As free-energy barriers, in ωB97M-V, 8 differences between them of over 0.2 eV (0.68 on average) were 29% off, and 100% had the right sign. So ωB97M-V missed our pass mark (tenfold, with differences under 50% off and 85% right in sign). No transition metal's rate was checked, nor the slowing at low pressure.", "searched": {"starts_of_the_molecule": 42, "channels_ranked_by_the_learned_potential": 20, "saddles_sought": 2, "saddles_that_it_found": 2}, "doubts": ["A cyclic diene can pass its hydrogens to the metal and on to another ligand, or lose them as H2, in several steps, which the total lacks.", "Some of these results are doubtful; see the notes after them."], "channels": [{"reaction": "Rh(EtCp)(cod) → Rh(EtCp) + cod", "how": "a ligand leaves the metal", "products_less_the_molecule": {"enthalpy_at_298_K_kJ_per_mol": {"ωB97M-V": 340.0, "PBE0-D3(BJ)": 359.9, "r²SCAN-D4": 386.2, "ωB97M(2)": 405.5, "CCSD(T)": 394.4}, "agreement": "They agree on its sign, and span 65 kJ/mol, or 19% of ωB97M-V's.", "the_same_in_plane_waves": {"rev-vdW-DF2": 390.5, "r²SCAN+rVV10": 395.5, "optB88-vdW": 377.4, "RPBE": 292.4}, "spin–orbit_shift_within_those_kJ_per_mol (self-consistent two-component PBE0's)": -0.9, "PBE0-D3(BJ)_entropy_at_298_K_and_1_bar_J_per_mol_K": 235}, "spin": "Reaching the products' lowest spins needs a change of spin, whose crossing wasn't calculated.", "ceiling_on_the_forward_rate_at_300_°C": {"log10_per_s_in_100_Pa_of_N2": {"ωB97M-V": -9.0, "PBE0-D3(BJ)": -10.8, "r²SCAN-D4": -13.2, "ωB97M(2)": -15.0, "CCSD(T)": -14.0}, "in_ωB97M-V": {"at_high_pressure": {"log10_per_s": -9.0, "Arrhenius_energy_kJ_per_mol": 338, "log10_of_the_prefactor_per_s": 21.8}, "log10_of_the_share_of_10_Pa_of_this_reactant_that_this_step_alone_would_split_at_equilibrium": -7.3}}}, {"reaction": "Rh(EtCp)(cod) → Rh(cyclo[C(CH2)CHCHCHCH])(cod) + CH3", "how": "a covalent bond breaks", "products_less_the_molecule": {"enthalpy_at_298_K_kJ_per_mol": {"ωB97M-V": 335.1, "PBE0-D3(BJ)": 321.1, "r²SCAN-D4": 290.3, "ωB97M(2)": 339.2}, "agreement": "They agree on its sign, and span 49 kJ/mol, or 15% of ωB97M-V's.", "the_same_in_plane_waves": {"rev-vdW-DF2": 311.8, "r²SCAN+rVV10": 292.5, "optB88-vdW": 304.2, "RPBE": 272.4}, "PBE0-D3(BJ)_entropy_at_298_K_and_1_bar_J_per_mol_K": 172}, "ceiling_on_the_forward_rate_at_300_°C": {"log10_per_s_in_100_Pa_of_N2": {"ωB97M-V": -11.3, "PBE0-D3(BJ)": -10.0, "r²SCAN-D4": -7.2, "ωB97M(2)": -11.7}, "in_ωB97M-V": {"at_high_pressure": {"log10_per_s": -11.3, "Arrhenius_energy_kJ_per_mol": 338, "log10_of_the_prefactor_per_s": 19.5}, "log10_of_the_share_of_10_Pa_of_this_reactant_that_this_step_alone_would_split_at_equilibrium": -8.6}}}, {"reaction": "Rh(EtCp)(cod) → Rh(CH3)(cod) + cyclo[C(CH2)CHCHCHCH]", "how": "C moves from C to Rh, in a form in which a ligand has partly or wholly let go of the metal", "products_less_the_molecule": {"enthalpy_at_298_K_kJ_per_mol": {"ωB97M-V": 321.1, "PBE0-D3(BJ)": 322.0, "r²SCAN-D4": 305.3, "ωB97M(2)": 348.3, "CCSD(T)": 325.6}, "agreement": "They agree on its sign, and span 43 kJ/mol, or 13% of ωB97M-V's.", "the_same_in_plane_waves": {"rev-vdW-DF2": 292.9, "r²SCAN+rVV10": 313.0, "optB88-vdW": 282.4, "RPBE": 220.5}, "spin–orbit_shift_within_those_kJ_per_mol (self-consistent two-component PBE0's)": -0.2, "PBE0-D3(BJ)_entropy_at_298_K_and_1_bar_J_per_mol_K": 204}, "saddle": {"notes": "It's the lowest of 24 tries with the learned potential, refined in PBE0-D3(BJ). Only the potential's own saddle, which lies close by, was followed downhill to both sides. At the saddle these bonds of the molecule are already open: Rh–C (3.86 Å), Rh–C (3.81 Å). So it may join an isomer of the molecule to a complex of the products. The opening's own barrier wasn't calculated, which makes the rate a ceiling for this route, and another molecule's saddle may be of another kind. In ωB97M-V's enthalpy it lies below the separate products.", "over_the_molecule": {"enthalpy_at_298_K_kJ_per_mol": {"ωB97M-V": 282.9, "PBE0-D3(BJ)": 276.0, "r²SCAN-D4": 259.7, "ωB97M(2)": 288.8, "CCSD(T)": 281.1}, "agreement": "They agree on its sign, and span 29 kJ/mol, or 10% of ωB97M-V's.", "the_same_in_plane_waves": {"rev-vdW-DF2": 249.6, "r²SCAN+rVV10": 262.6, "optB88-vdW": 241.3, "RPBE": 248.0}, "PBE0-D3(BJ)_entropy_at_298_K_and_1_bar_J_per_mol_K": 5}, "in_PBE0-D3(BJ)": {"imaginary_wavenumber_cm⁻¹": 369, "breaking": [{"bond": "C–C", "length_Å": 2.01, "PBE0_order": 0.58}, {"bond": "Rh–C", "length_Å": 2.928, "PBE0_order": 0.04}], "forming": [{"bond": "Rh–C", "length_Å": 2.264, "PBE0_order": 0.35}], "atoms_Å": "Rh 0.000 0.000 0.000; C 1.836 -1.257 -0.417; H 1.313 -2.027 -0.982; H 2.223 -0.479 -1.074; H 2.702 -1.724 0.039; C 1.290 -1.150 1.514; H 2.255 -0.759 1.813; H 1.250 -2.233 1.540; C 0.173 -0.478 2.109; C 0.284 0.732 2.905; H 1.130 1.404 2.886; C -0.840 0.840 3.668; H -1.060 1.635 4.367; C -1.693 -0.291 3.404; H -2.651 -0.471 3.871; C -1.084 -1.098 2.489; H -1.447 -2.041 2.105; C -2.063 0.621 -0.066; H -2.538 0.077 0.741; C -1.266 1.698 0.312; H -1.209 1.907 1.373; C -0.829 2.822 -0.583; H 0.003 3.330 -0.090; H -1.628 3.568 -0.675; C -0.377 2.340 -1.962; H 0.326 3.060 -2.385; H -1.219 2.301 -2.655; C 0.287 0.985 -1.892; H 1.360 0.997 -2.064; C -0.365 -0.230 -2.097; H 0.248 -1.060 -2.435; C -1.835 -0.405 -2.353; H -2.075 -1.458 -2.184; H -2.070 -0.205 -3.406; C -2.693 0.457 -1.429; H -2.872 1.438 -1.872; H -3.676 -0.003 -1.312"}}, "ceiling_on_the_forward_rate_at_300_°C": {"log10_per_s_in_100_Pa_of_N2": {"ωB97M-V": -12.4, "PBE0-D3(BJ)": -11.8, "r²SCAN-D4": -10.3, "ωB97M(2)": -13.0, "CCSD(T)": -12.3}, "in_ωB97M-V": {"at_high_pressure": {"log10_per_s": -12.4, "Arrhenius_energy_kJ_per_mol": 288, "log10_of_the_prefactor_per_s": 13.8}, "log10_of_the_share_of_10_Pa_of_this_reactant_that_this_step_alone_would_split_at_equilibrium": -7.1}}}, {"reaction": "Rh(EtCp)(cod) → Rh(cod) + EtCp", "how": "a ligand leaves the metal", "products_less_the_molecule": {"enthalpy_at_298_K_kJ_per_mol": {"ωB97M-V": 385.7, "PBE0-D3(BJ)": 377.4, "r²SCAN-D4": 376.9, "ωB97M(2)": 435.2, "CCSD(T)": 417.2}, "agreement": "They agree on its sign, and span 58 kJ/mol, or 15% of ωB97M-V's.", "the_same_in_plane_waves": {"rev-vdW-DF2": 379.1, "r²SCAN+rVV10": 383.6, "optB88-vdW": 368.2, "RPBE": 294.9}, "spin–orbit_shift_within_those_kJ_per_mol (self-consistent two-component PBE0's)": -0.3, "PBE0-D3(BJ)_entropy_at_298_K_and_1_bar_J_per_mol_K": 219}, "ceiling_on_the_forward_rate_at_300_°C": {"log10_per_s_in_100_Pa_of_N2": {"ωB97M-V": -13.8, "PBE0-D3(BJ)": -13.0, "r²SCAN-D4": -13.0, "ωB97M(2)": -18.3, "CCSD(T)": -16.7}, "in_ωB97M-V": {"at_high_pressure": {"log10_per_s": -13.8, "Arrhenius_energy_kJ_per_mol": 387, "log10_of_the_prefactor_per_s": 21.5}, "log10_of_the_share_of_10_Pa_of_this_reactant_that_this_step_alone_would_split_at_equilibrium": -9.7}}}, {"reaction": "Rh(EtCp)(cod) → RhH(cod) + cyclo[C(CHCH3)CHCHCHCH]", "how": "H moves from C to Rh through a ring of 5 atoms, and the bond between that Rh and C breaks", "products_less_the_molecule": {"enthalpy_at_298_K_kJ_per_mol": {"ωB97M-V": 321.5, "PBE0-D3(BJ)": 320.5, "r²SCAN-D4": 308.5, "ωB97M(2)": 354.4, "CCSD(T)": 332.7}, "agreement": "They agree on its sign, and span 46 kJ/mol, or 14% of ωB97M-V's.", "the_same_in_plane_waves": {"rev-vdW-DF2": 294.8, "r²SCAN+rVV10": 316.5, "optB88-vdW": 285.6, "RPBE": 222.6}, "spin–orbit_shift_within_those_kJ_per_mol (self-consistent two-component PBE0's)": -0.1, "PBE0-D3(BJ)_entropy_at_298_K_and_1_bar_J_per_mol_K": 206}, "saddle": {"notes": "It's the lowest of 24 tries with the learned potential, refined in PBE0-D3(BJ). It was followed downhill to both sides in PBE0-D3(BJ).", "over_the_molecule": {"enthalpy_at_298_K_kJ_per_mol": {"ωB97M-V": 354.7, "PBE0-D3(BJ)": 322.6, "r²SCAN-D4": 305.0, "ωB97M(2)": 339.3, "CCSD(T)": 334.5}, "agreement": "They agree on its sign, and span 50 kJ/mol, or 14% of ωB97M-V's.", "the_same_in_plane_waves": {"rev-vdW-DF2": 285.8, "r²SCAN+rVV10": 304.9, "optB88-vdW": 293.6, "RPBE": 285.7}, "PBE0-D3(BJ)_entropy_at_298_K_and_1_bar_J_per_mol_K": 5}, "in_PBE0-D3(BJ)": {"imaginary_wavenumber_cm⁻¹": 1144, "breaking": [{"bond": "C–H", "length_Å": 1.788, "PBE0_order": 0.07}, {"bond": "Rh–C", "length_Å": 2.146, "PBE0_order": 0.41}], "forming": [{"bond": "Rh–H", "length_Å": 1.847, "PBE0_order": 0.22}], "atoms_Å": "Rh 0.000 0.000 0.000; C 0.584 -4.098 1.152; H 0.099 -4.991 1.545; H 0.329 -4.042 0.080; H 1.669 -4.268 1.194; C 0.176 -2.891 1.917; H -0.654 -2.929 2.609; H -0.246 -1.716 0.637; C 0.694 -1.628 1.576; C 1.762 -1.307 0.614; H 2.242 -2.028 -0.028; C 2.083 0.072 0.709; H 2.870 0.563 0.157; C 1.257 0.687 1.688; H 1.308 1.710 2.022; C 0.316 -0.294 2.102; H -0.459 -0.151 2.841; C -2.068 -0.441 -0.377; H -2.424 -1.174 0.343; C -1.903 0.879 0.107; H -2.155 1.038 1.152; C -2.007 2.125 -0.737; H -1.637 2.957 -0.133; H -3.059 2.354 -0.962; C -1.176 2.037 -2.015; H -0.869 3.040 -2.321; H -1.774 1.646 -2.841; C 0.055 1.175 -1.834; H 1.005 1.698 -1.851; C 0.083 -0.195 -2.129; H 1.053 -0.620 -2.373; C -1.090 -0.994 -2.639; H -0.818 -2.050 -2.568; H -1.259 -0.792 -3.705; C -2.365 -0.763 -1.828; H -2.962 0.041 -2.263; H -2.991 -1.656 -1.877"}}, "forward_rate_at_300_°C": {"log10_per_s_in_100_Pa_of_N2": {"ωB97M-V": -18.9, "PBE0-D3(BJ)": -16.0, "r²SCAN-D4": -14.4, "ωB97M(2)": -17.5, "CCSD(T)": -17.1}, "in_ωB97M-V": {"at_high_pressure": {"log10_per_s": -18.9, "Arrhenius_energy_kJ_per_mol": 361, "log10_of_the_prefactor_per_s": 14.0}, "log10_of_the_share_of_10_Pa_of_this_reactant_that_this_step_alone_would_split_at_equilibrium": -7.1}}}], "these_channels_together": {"conditions": "10 Pa of the vapour in 100 Pa of N2. In ωB97M-V at 300 °C the fastest is Rh(EtCp)(cod) → Rh(EtCp) + cod, which has only a ceiling. It's for single molecules, with no oligomer counted.", "fastest_of_them_at_300_°C": {"ωB97M-V": "Rh(EtCp)(cod) → Rh(EtCp) + cod", "PBE0-D3(BJ)": "Rh(EtCp)(cod) → Rh(cyclo[C(CH2)CHCHCHCH])(cod) + CH3", "r²SCAN-D4": "Rh(EtCp)(cod) → Rh(cyclo[C(CH2)CHCHCHCH])(cod) + CH3", "ωB97M(2)": "Rh(EtCp)(cod) → Rh(cyclo[C(CH2)CHCHCHCH])(cod) + CH3"}, "log10_of_the_ceiling_on_the_forward_rate_per_s": {"100 °C": {"ωB97M-V": -25.5, "PBE0-D3(BJ)": -25.3, "r²SCAN-D4": -21.5, "ωB97M(2)": -28.0}, "200 °C": {"ωB97M-V": -15.5, "PBE0-D3(BJ)": -16.2, "r²SCAN-D4": -12.9, "ωB97M(2)": -18.1}, "300 °C": {"ωB97M-V": -9.0, "PBE0-D3(BJ)": -10.0, "r²SCAN-D4": -7.2, "ωB97M(2)": -11.7}, "400 °C": {"ωB97M-V": -4.4, "PBE0-D3(BJ)": -5.5, "r²SCAN-D4": -3.3, "ωB97M(2)": -7.0}}, "spread_across_methods_in_powers_of_ten": {"100 °C": 6.5, "200 °C": 5.2, "300 °C": 4.4, "400 °C": 3.8}, "°C_at_which_the_ceiling_on_the_forward_rate_reaches_0.01_per_s": {"ωB97M-V": 470, "PBE0-D3(BJ)": 505, "r²SCAN-D4": 440, "ωB97M(2)": 555}, "°C_at_which_Rh(EtCp)(cod) → Rh(EtCp) + cod_alone_would_split_1%_of_10_Pa_of_its_reactant_at_equilibrium": {"ωB97M-V": 600, "PBE0-D3(BJ)": 655, "r²SCAN-D4": 720, "ωB97M(2)": 770, "CCSD(T)": 740}}, "species": [{"species": "Rh(EtCp)(cod)", "spin_in_ωB97M-V": "singlet", "spins_relaxed_in_DFT": ["singlet"], "in_PBE0-D3(BJ)": {"ligands": [{"ligand": "EtCp", "count": 1, "distances_Å": {"Rh–C": [2.209, 2.217, 2.253, 2.271, 2.284]}, "summed_bond_order": 1.08, "intrinsic_charge_e": -0.38}, {"ligand": "cod", "count": 1, "distances_Å": {"Rh–C": [2.096, 2.098, 2.105, 2.11]}, "summed_bond_order": 2.03, "intrinsic_charge_e": -0.35}], "centre's_charge_e": {"intrinsic": 0.72, "Bader": 0.48}, "dipole_moment_D": 0.45, "highest_filled_level_eV": -5.37, "orbital_gap_eV": 5.14, "zero_point_energy_kJ_per_mol": 850.2, "entropy_at_298_K_J_per_mol_K": 506, "atoms_Å": "Rh 0.000 0.000 0.000; C 2.419 -2.934 -0.642; H 2.610 -3.948 -0.996; H 1.944 -2.368 -1.446; H 3.385 -2.470 -0.436; C 1.535 -2.947 0.593; H 2.025 -3.522 1.387; H 0.603 -3.478 0.376; C 1.198 -1.590 1.118; C 1.975 -0.419 1.040; H 2.929 -0.321 0.547; C 1.265 0.638 1.695; H 1.617 1.652 1.806; C 0.073 0.106 2.249; H -0.656 0.638 2.839; C 0.002 -1.247 1.833; H -0.794 -1.940 2.065; C -0.882 -1.071 -1.583; H -0.663 -2.127 -1.447; C -1.886 -0.528 -0.748; H -2.363 -1.215 -0.054; C -2.725 0.678 -1.089; H -3.253 0.975 -0.180; H -3.500 0.420 -1.824; C -1.873 1.849 -1.572; H -2.361 2.791 -1.315; H -1.787 1.846 -2.661; C -0.487 1.817 -0.955; H -0.268 2.633 -0.272; C 0.624 1.217 -1.592; H 1.601 1.630 -1.353; C 0.569 0.494 -2.914; H 1.519 -0.032 -3.038; H 0.504 1.206 -3.748; C -0.569 -0.524 -2.964; H -1.470 -0.081 -3.394; H -0.299 -1.348 -3.628"}}, {"species": "Rh(EtCp)", "spin_in_ωB97M-V": "triplet", "spins_relaxed_in_DFT": ["singlet", "triplet", "quintet"], "other_low_spins'_electronic_energies_over_it_kJ_per_mol": {"broken-symmetry singlet": {"ωB97M-V": 23.8, "PBE0-D3(BJ)": 25.0, "r²SCAN-D4": 22.4, "ωB97M(2)": 22.0}}, "in_PBE0-D3(BJ)": {"ligands": [{"ligand": "EtCp", "count": 1, "distances_Å": {"Rh–C": [2.223, 2.224, 2.231, 2.233, 2.234]}, "summed_bond_order": 1.57, "intrinsic_charge_e": -0.47}], "centre's_charge_e": {"intrinsic": 0.47, "Bader": 0.29}, "atoms_Å": "Rh 0.000 0.000 0.000; C -3.546 0.125 -1.120; H -3.811 -0.781 -0.572; H -4.416 0.424 -1.707; H -2.738 -0.132 -1.809; C -3.111 1.236 -0.178; H -2.881 2.137 -0.753; H -3.951 1.501 0.476; C -1.930 0.896 0.670; C -1.709 -0.322 1.386; H -2.353 -1.188 1.373; C -0.524 -0.181 2.163; H -0.112 -0.922 2.831; C 0.002 1.121 1.932; H 0.882 1.541 2.392; C -0.863 1.781 1.012; H -0.760 2.797 0.660"}}, {"species": "cod", "spin_in_ωB97M-V": "singlet", "in_PBE0-D3(BJ)": {"bond_lengths_Å": {"C–H": [1.09, 1.1], "C–C": [1.33, 1.5, 1.53]}, "atoms_Å": "C 0.000 0.000 0.000; H 0.542 -0.604 -0.724; C 0.739 0.800 0.763; H 1.810 0.787 0.573; C 0.301 1.754 1.836; H -0.476 1.320 2.462; H 1.148 1.934 2.502; C -0.153 3.109 1.292; H 0.690 3.571 0.765; H -0.362 3.780 2.135; C -1.325 3.129 0.363; H -1.431 4.064 -0.181; C -2.238 2.197 0.105; H -2.987 2.454 -0.639; C -2.364 0.813 0.674; H -3.401 0.489 0.560; H -2.170 0.803 1.745; C -1.480 -0.214 -0.034; H -1.699 -1.211 0.370; H -1.780 -0.263 -1.087"}}, {"species": "Rh(cod)", "spin_in_ωB97M-V": "doublet", "spins_relaxed_in_DFT": ["doublet"], "in_PBE0-D3(BJ)": {"ligands": [{"ligand": "cod", "count": 1, "distances_Å": {"Rh–C": [2.104, 2.104, 2.113, 2.113]}, "summed_bond_order": 2.14, "intrinsic_charge_e": -0.33}], "centre's_charge_e": {"intrinsic": 0.33, "Bader": 0.21}, "atoms_Å": "Rh 0.000 0.000 0.000; C -1.992 -0.675 0.064; H -2.659 0.176 0.195; C -1.476 -0.887 -1.225; H -1.770 -0.178 -1.996; C -0.995 -2.237 -1.714; H -1.207 -2.333 -2.780; H -1.574 -3.022 -1.224; C 0.512 -2.474 -1.489; H 1.062 -2.093 -2.353; H 0.710 -3.554 -1.459; C 1.070 -1.792 -0.267; H 2.136 -1.572 -0.311; C 0.472 -1.799 1.004; H 1.116 -1.573 1.852; C -0.798 -2.560 1.320; H -0.756 -2.922 2.349; H -0.845 -3.452 0.692; C -2.080 -1.722 1.144; H -2.294 -1.204 2.082; H -2.932 -2.393 0.969"}}, {"species": "EtCp", "spin_in_ωB97M-V": "doublet", "in_PBE0-D3(BJ)": {"bond_lengths_Å": {"C–H": [1.08, 1.09, 1.1], "C–C": [1.35, 1.39, 1.4, 1.46, 1.48, 1.52]}, "atoms_Å": "C 0.000 0.000 0.000; H -0.843 0.594 -0.357; H 0.036 -0.917 -0.590; H 0.913 0.562 -0.199; C -0.134 -0.306 1.480; H -0.119 0.625 2.061; H 0.746 -0.861 1.832; C -1.345 -1.070 1.862; C -1.663 -1.466 3.232; H -1.051 -1.243 4.094; C -2.834 -2.144 3.212; H -3.352 -2.575 4.056; C -3.292 -2.197 1.829; H -4.203 -2.675 1.494; C -2.373 -1.539 1.029; H -2.433 -1.409 -0.040"}}, {"species": "Rh(cyclo[C(CH2)CHCHCHCH])(cod)", "spin_in_ωB97M-V": "doublet", "spins_relaxed_in_DFT": ["doublet"], "in_PBE0-D3(BJ)": {"ligands": [{"ligand": "cyclo[C(CH2)CHCHCHCH]", "count": 1, "distances_Å": {"Rh–C": [2.198, 2.218, 2.235, 2.293, 2.352]}, "summed_bond_order": 1.07, "intrinsic_charge_e": -0.41}, {"ligand": "cod", "count": 1, "distances_Å": {"Rh–C": [2.105, 2.112, 2.114, 2.115]}, "summed_bond_order": 1.97, "intrinsic_charge_e": -0.29}], "centre's_charge_e": {"intrinsic": 0.7, "Bader": 0.48}, "atoms_Å": "Rh 0.000 0.000 0.000; C 0.008 -2.951 1.644; H 0.493 -3.747 1.098; H -0.884 -3.185 2.207; C 0.505 -1.646 1.603; C 1.654 -1.168 0.854; H 2.298 -1.800 0.260; C 1.894 0.190 1.172; H 2.726 0.791 0.842; C 0.803 0.626 1.971; H 0.666 1.622 2.363; C -0.038 -0.490 2.240; H -0.931 -0.475 2.846; C -0.554 -1.156 -1.678; H -0.151 -2.155 -1.532; C 0.356 -0.157 -2.078; H 1.388 -0.468 -2.214; C -0.055 1.073 -2.863; H -0.926 0.838 -3.478; H 0.741 1.336 -3.563; C -0.342 2.261 -1.944; H 0.585 2.815 -1.781; H -1.039 2.965 -2.418; C -0.854 1.830 -0.594; H -0.697 2.561 0.195; C -1.881 0.885 -0.388; H -2.419 0.956 0.553; C -2.649 0.232 -1.521; H -3.689 0.092 -1.218; H -2.680 0.908 -2.379; C -2.042 -1.115 -1.908; H -2.487 -1.896 -1.288; H -2.284 -1.374 -2.948"}}, {"species": "CH3", "spin_in_ωB97M-V": "doublet", "in_PBE0-D3(BJ)": {"bond_lengths_Å": {"C–H": [1.08]}, "atoms_Å": "C 0.000 0.000 0.000; H 0.208 0.568 0.894; H -0.318 -1.029 0.076; H 0.110 0.460 -0.970"}}, {"species": "RhH(cod)", "spin_in_ωB97M-V": "singlet", "spins_relaxed_in_DFT": ["singlet", "triplet"], "in_PBE0-D3(BJ)": {"ligands": [{"ligand": "cod", "count": 1, "distances_Å": {"Rh–C": [2.042, 2.046, 2.176, 2.211]}, "summed_bond_order": 2.01, "intrinsic_charge_e": -0.14}, {"ligand": "H", "count": 1, "distances_Å": {"Rh–H": [1.595]}, "summed_bond_order": 0.71, "intrinsic_charge_e": -0.27}], "centre's_charge_e": {"intrinsic": 0.41, "Bader": 0.33}, "atoms_Å": "Rh 0.000 0.000 0.000; C -1.823 -1.101 -0.446; H -2.628 -0.491 -0.039; C -1.282 -0.712 -1.655; H -1.677 0.192 -2.115; C -0.481 -1.626 -2.548; H -0.685 -1.381 -3.592; H -0.821 -2.653 -2.409; C 1.031 -1.525 -2.296; H 1.441 -0.717 -2.907; H 1.532 -2.442 -2.633; C 1.386 -1.226 -0.865; H 2.383 -0.813 -0.737; C 0.807 -1.860 0.271; H 1.408 -1.867 1.176; C -0.215 -2.976 0.172; H -0.079 -3.663 1.010; H -0.026 -3.564 -0.729; C -1.661 -2.459 0.186; H -1.995 -2.379 1.223; H -2.326 -3.190 -0.291; H 1.221 0.614 0.822"}}, {"species": "cyclo[C(CHCH3)CHCHCHCH]", "spin_in_ωB97M-V": "singlet", "in_PBE0-D3(BJ)": {"bond_lengths_Å": {"C–H": [1.08, 1.09], "C–C": [1.34, 1.35, 1.46, 1.48]}, "atoms_Å": "C 0.000 0.000 0.000; H 0.924 0.584 -0.052; H 0.003 -0.569 0.928; H -0.818 0.726 0.040; C -0.133 -0.866 -1.195; H -0.143 -0.359 -2.157; C -0.243 -2.204 -1.204; C -0.375 -3.030 -2.403; H -0.398 -2.643 -3.411; C -0.459 -4.318 -2.015; H -0.565 -5.178 -2.662; C -0.385 -4.376 -0.557; H -0.427 -5.286 0.025; C -0.256 -3.124 -0.069; H -0.177 -2.843 0.970"}}, {"species": "Rh(CH3)(cod)", "spin_in_ωB97M-V": "singlet", "spins_relaxed_in_DFT": ["singlet", "triplet"], "in_PBE0-D3(BJ)": {"ligands": [{"ligand": "CH3", "count": 1, "distances_Å": {"Rh–C": [2.028]}, "summed_bond_order": 0.72, "intrinsic_charge_e": -0.36}, {"ligand": "cod", "count": 1, "distances_Å": {"Rh–C": [2.042, 2.045, 2.162, 2.196]}, "summed_bond_order": 2.04, "intrinsic_charge_e": -0.17}], "centre's_charge_e": {"intrinsic": 0.53, "Bader": 0.42}, "atoms_Å": "Rh 0.000 0.000 0.000; C 0.334 -1.881 -0.680; H -0.492 -2.491 -0.285; H 1.274 -2.377 -0.418; H 0.254 -1.864 -1.776; C -0.134 2.185 0.164; H -0.778 2.503 -0.653; C -0.740 1.594 1.259; H -1.826 1.507 1.241; C -0.106 1.415 2.615; H -0.109 2.358 3.175; H -0.736 0.726 3.182; C 1.317 0.844 2.550; H 1.522 0.296 3.472; H 2.053 1.650 2.511; C 1.521 -0.080 1.365; H 1.724 -1.117 1.619; C 2.007 0.361 0.102; H 2.550 -0.372 -0.489; C 2.330 1.788 -0.251; H 2.436 1.837 -1.338; H 3.307 2.074 0.161; C 1.252 2.784 0.196; H 1.283 3.662 -0.453; H 1.465 3.149 1.202"}}, {"species": "cyclo[C(CH2)CHCHCHCH]", "spin_in_ωB97M-V": "singlet", "in_PBE0-D3(BJ)": {"bond_lengths_Å": {"C–H": [1.08], "C–C": [1.34, 1.35, 1.47]}, "atoms_Å": "C 0.000 0.000 0.000; H 0.631 -0.708 0.524; H 0.177 0.136 -1.060; C -0.958 0.679 0.636; C -1.875 1.660 0.051; H -1.878 1.952 -0.988; C -2.681 2.106 1.033; H -3.470 2.838 0.933; C -2.323 1.437 2.288; H -2.811 1.609 3.237; C -1.302 0.590 2.058; H -0.804 -0.052 2.769"}}], "relaxed_again_in_plane_waves": {"method": "From the same search, relaxed in rev-vdW-DF2 with the spin held, and with vibrations by finite differences. Its entropy is harmonic, at 1 bar, with softer modes raised to 50 cm⁻¹.", "species": [{"species": "Rh(EtCp)(cod)", "in_rev-vdW-DF2": {"spin": "singlet", "entropy_at_298_K_J_per_mol_K": 517, "wavenumbers_cm⁻¹_(imaginary_as_negative)": "18 60 84 112 148 160 171 224 234 252 274 292 318 347 354 385 392 414 475 479 502 572 577 592 628 677 687 745 762 768 786 800 805 817 822 841 856 859 870 877 893 946 957 965 970 984 993 1002 1030 1040 1045 1060 1060 1072 1137 1156 1166 1186 1192 1216 1216 1228 1248 1280 1284 1302 1311 1312 1344 1346 1348 1357 1363 1381 1412 1424 1427 1436 1438 1441 1444 1456 1466 1476 2879 2881 2908 2939 2945 2946 2947 2947 2952 2973 2980 2998 3002 3010 3015 3016 3025 3116 3124 3142 3154"}}]}, "notes_on_the_results": {"doubts": ["The fastest channel, Rh(EtCp)(cod) → Rh(EtCp) + cod, needs a change of spin, so its real rate may be lower by many powers of ten.", "ωB97M-V's energy of Rh(EtCp)(cod) → Rh(EtCp) + cod is 54 kJ/mol below CCSD(T)'s 402 (both electronic), so the main value is unsure.", "ωB97M-V's energy of Rh(EtCp)(cod) → Rh(cod) + EtCp is 31 kJ/mol below CCSD(T)'s 433 (both electronic), so the main value is unsure.", "The energy of Rh(EtCp)(cod) → Rh(cod) + EtCp by ωB97M(2) lies 49 kJ/mol outside the other functionals' 393 to 402 (all electronic). Either side may be wrong."]}, "run_times": ["search over shapes, conformers and spins, with the learned potential OrbMol-v2, 3 runs (25 to 37 atoms): 165 to 268 s each on 16 vCPUs (AMD EPYC).", "rev-vdW-DF2 relaxations and vibrations in plane waves, in the DFT code (37 atoms): 2,364 s on 16 vCPUs (AMD EPYC).", "single points in four functionals in plane waves, in the DFT code, 6 runs (25 to 37 atoms): 74 to 201 s each on 16 vCPUs (AMD EPYC).", "PBE0-D3(BJ) relaxations and vibrations, in the DFT code, 3 runs (25 to 37 atoms): 230 to 842 s each on 16 vCPUs (AMD EPYC).", "single points in four functionals, with PBE0's charges and bond orders, in the DFT code, 5 runs (25 to 37 atoms): 295 to 654 s each on 16 vCPUs (AMD EPYC).", "survey of the ways to fall apart, with the learned potential OrbMol-v2 (37 atoms): 83 s on 16 vCPUs (AMD EPYC).", "PBE0 single points without and with spin–orbit coupling, in the DFT code, 4 runs (33 to 37 atoms): 29 to 220 s each on 16 vCPUs (AMD EPYC).", "CCSD(T) in a triple-zeta basis, and MP2 in a quadruple-zeta one, in the DFT code, 5 runs (21 to 37 atoms): 38 to 312 s each on one H200.", "search over shapes, conformers and spins, with the learned potential OrbMol-v2, 8 runs (4 to 22 atoms): 16 to 100 s each on 4 vCPUs (AMD EPYC).", "PBE0-D3(BJ) relaxations and vibrations, in the DFT code, 5 runs (16 to 22 atoms): 38 to 1,272 s each on 8 vCPUs (AMD EPYC).", "single points in four functionals, with PBE0's charges and bond orders, in the DFT code, 6 runs (16 to 22 atoms): 60 to 680 s each on 8 vCPUs (AMD EPYC).", "PBE0 single points without and with spin–orbit coupling, in the DFT code, 5 runs (17 to 25 atoms): 6 to 182 s each on 8 vCPUs (AMD EPYC).", "CCSD(T) in a triple-zeta basis, and MP2 in a quadruple-zeta one, in the DFT code, in which at least one calculation stopped for want of memory (17 atoms): 781 s on 16 vCPUs (AMD EPYC).", "CCSD(T) in a triple-zeta basis, and MP2 in a quadruple-zeta one, in the DFT code, 2 runs (17 to 22 atoms): 632 to 1,340 s each on 32 vCPUs (AMD EPYC).", "single points in four functionals in plane waves, in the DFT code, 8 runs (4 to 22 atoms): 67 to 151 s each on 8 vCPUs (AMD EPYC).", "CCSD(T) in a triple-zeta basis, and MP2 in a quadruple-zeta one, in the DFT code, 4 runs (12 to 20 atoms): 19 to 427 s each on 16 vCPUs (AMD EPYC).", "PBE0 single points without and with spin–orbit coupling, in the DFT code, 4 runs (4 to 16 atoms): 3 to 35 s each on 4 vCPUs (AMD EPYC).", "PBE0-D3(BJ) relaxations and vibrations, in the DFT code, 3 runs (4 to 15 atoms): 8 to 44 s each on 4 vCPUs (AMD EPYC).", "single points in four functionals, with PBE0's charges and bond orders, in the DFT code, 3 runs (4 to 15 atoms): 8 to 56 s each on 4 vCPUs (AMD EPYC).", "CCSD(T) in a triple-zeta basis, and MP2 in a quadruple-zeta one, in the DFT code (4 atoms): 4 s on 4 vCPUs (AMD EPYC).", "search for a saddle point, with the learned potential OrbMol-v2, 2 runs (37 atoms): 586 to 832 s each on 16 vCPUs (AMD EPYC).", "PBE0-D3(BJ) saddle search and vibrations, in the DFT code, 2 runs (37 atoms): 426 to 1,338 s each on 16 vCPUs (AMD EPYC)."]}